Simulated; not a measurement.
{"formula": "TlMnCl3", "space_group": "Pm-3m", "property": "relaxed structure and ground state", "method": {"name": "B3LYP", "program": "dft", "in_general": "The crystal is relaxed with density functional theory in a plane-wave PAW code, using B3LYP, a hybrid functional that was fitted to molecules, with a fifth of exact exchange, with spin. DFT starts from a learned potential's guess (PET-MAD or PET-OMat) where that lies near the starting structure, and from the starting structure too where the guess goes far. A few collinear magnetic orders are tried wherever a moment survives, and the relaxation keeps the starting symmetry unless such an order lowers it. All this is at 0 K, for perfectly ordered crystals, without zero-point energy, spin–orbit coupling, a Hubbard U or long-range dispersion forces. Here r²SCAN relaxes each crystal first and searches its magnetic orders. B3LYP then relaxes it again on a coarser k-mesh, and its energy is corrected to the usual mesh by the change that r²SCAN shows between the two. In HSE06, where we tested it, that leaves an error of about 2 meV per atom in an insulator, and up to 20 in a metal. Where both functionals give a crystal no moments and a gap of over 0.15 eV, and r²SCAN shows that the coarser mesh displaces its structure, that is corrected in the same way.", "caveats": ["Spin–orbit coupling, which is left out, may narrow this gap. In our tests on 202 insulators with thallium, pooled over methods from PBE and r²SCAN to hybrids and G₀W₀, it took 0.15 eV off the gap in the median, and up to 1.0."]}, "structure": {"cell": {"a": 5.127}, "sites": [["Tl", "1a", 0, 0, 0], ["Mn", "1b", 0.5, 0.5, 0.5], ["Cl", "3c", 0, 0.5, 0.5]], "relaxed_in": "B3LYP", "starting_structure": "a calculated one from the Materials Project", "before_relaxation": {"space_group": "Pm-3m", "cell": {"a": 5.069}, "sites": [["Tl", "1a", 0, 0, 0], ["Mn", "1b", 0.5, 0.5, 0.5], ["Cl", "3c", 0, 0.5, 0.5]]}}, "values": {"volume_Å3_per_atom": 26.96, "density_g_per_cm3": 4.5, "formation_energy_eV_per_atom": -1.466, "band_gap_eV": 5.31, "least_direct_gap_eV": 5.41, "magnetic_order": "antiferromagnetic", "net_spin_moment_μB_per_formula_unit": 0.0, "largest_atomic_spin_moment_μB": 4.47}, "notes_on_the_results": {"notes": ["Relaxed TlMnCl₃: space group Pm-3m, 5 atoms in the primitive cell, 26.96 Å³ per atom, 4.50 g/cm³", "Neighbours: Tl has 12 Cl at 3.63 Å [TlCl₁₂ cuboctahedron]. Mn has 6 Cl at 2.56 Å [MnCl₆ octahedron]. Cl has 2 Mn at 2.56 Å (180° apart) and 4 Tl at 3.63 Å.", "Formation energy: −1.466 eV per atom, from hcp Tl (space group P6_3/mmc), antiferromagnetic δ-Mn (space group Im-3m, not its usual form) and Cl₂ molecules.", "Magnetism: antiferromagnetic, with no net moment. Spins are opposed in all of the Mn–Mn pairs at 5.13 Å and in none at 7.25 Å. The spins form alternating (111) layers, 3.0 Å apart. The pairs that Cl bridges at over 140° are Mn–Cl–Mn at 5.13 Å (180°), all opposed. The moments within atomic spheres, whose radii are about 0.4 of each atom's shortest bond and so grow with it, are Mn ±4.47 μB. r²SCAN searched the magnetic orders from four collinear starts, and its best with opposed spins was then relaxed in B3LYP, as were parallel spins. In B3LYP it lies 55 meV per Mn below them. In r²SCAN itself, the best order with opposed spins lies 74 meV per Mn below parallel spins.", "r²SCAN had relaxed the crystal to 25.05 Å³ per atom.", "Band gap (B3LYP): 5.31 eV, indirect. The least direct gap is 5.41 eV. That is in the zone of the magnetic cell, which is twice as large as the crystal's primitive cell and folds its bands. Spin–orbit coupling, which is left out, may narrow this gap. In our tests on 202 insulators with thallium, pooled over methods from PBE and r²SCAN to hybrids and G₀W₀, it took 0.15 eV off the gap in the median, and up to 1.0. On this structure r²SCAN's gap is 3.88 eV, and direct."]}, "run_times": {"this_calculation": ["The learned potential PET-OMat, first guess at the structure, which DFT may not use (5 atoms): 7 s on 4 vCPUs (AMD EPYC).", "r²SCAN single point, 10 runs (spin-polarised): from 3 s (5 atoms, 5×5×5 k-mesh) to 7 s (10 atoms, 5×5×5 k-mesh) on 4 vCPUs (AMD EPYC), summing to 45 s.", "r²SCAN relaxation, 3 runs (spin-polarised): from 5 s (5 atoms, 500 k-points, 2 steps) to 8 s (10 atoms, 4×4×4 k-mesh, 4 steps) on 4 vCPUs (AMD EPYC), summing to 19 s.", "r²SCAN relaxation (10 atoms, 6×6×6 k-mesh, spin-polarised, 2 steps): 4 s on 16 vCPUs (AMD EPYC).", "B3LYP single point, 2 runs (spin-polarised): 7 s (5 atoms, 32 k-points) and 10 s (10 atoms, 16 k-points) on 16 vCPUs.", "PBEsol+U single point, 2 runs (spin-polarised): 3 s (5 atoms, 3×3×3 k-mesh) and 4 s (10 atoms, 2×2×2 k-mesh) on 4 vCPUs (AMD EPYC).", "B3LYP single point, 2 runs (spin-polarised): 14 s (10 atoms, 16 k-points) and 14 s (5 atoms, 32 k-points) on 16 vCPUs.", "B3LYP relaxation, 2 runs (spin-polarised, 5 steps): 22 s (10 atoms, 16 k-points) and 26 s (5 atoms, 32 k-points) on 16 vCPUs (AMD EPYC).", "r²SCAN single point with band energies, 2 runs (10 atoms, 5×5×5 k-mesh, spin-polarised): 7 s (bands at 3 k-points) and 11 s (bands at 21 k-points) on 4 vCPUs (AMD EPYC).", "B3LYP single point with band energies (10 atoms, 3×3×3 k-mesh, bands at 2 k-points, spin-polarised): 23 s on 16 vCPUs (AMD EPYC).", "Together these used 38 vCPU-minutes."]}}